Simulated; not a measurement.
{"material": "amorphous SiO₂/largely crystalline HfO₂ with an oxide layer of 75% Mg and 25% W", "family": "dipole layers between amorphous silica and largely crystalline hafnia", "design": {"dopant": "Mg", "codopant": "W", "share": 25}, "added_cations_1e14_per_cm2": {"Mg": 5.44, "W": 1.81}, "method": "Learned potentials made this structure. NEP89 quenched the two films, and PET-MAD relaxed them, and then, with every mass set to 25 u, melted the middle of the stack at 5000 K, held it at 3200 K for 4.5 ps, cooled it to 1400 K in 9 ps and then to 100 K, and relaxed it. r²SCAN at 500 eV (PAW, Γ point, dipole correction) then relaxed it for up to 12 steps, towards 0.12 eV/Å. Atoms tagged 0 stayed where the potentials put them, and those tagged 2 moved as one body. The undoped stacks' and crystalline oxides' values were calculated beforehand in the DFT code, with the same PAW files. A threshold shift is the vacuum step of a blank, which is the same stack with a layer of HfO₂, less this stack's.", "check_against_measurements": "This method missed its check: for six elements, differences between mean shifts were 0.32 V off, where 0.25 was allowed and predicting no change gives 0.44. That supports a large change's direction, and not its size. The other quantities are unchecked. No measured shift was compared for W.", "limits": "There is no silicon channel, gate metal or fixed charge, and the layer was put at the interface by hand. The potentials have no explicit long-range electrostatics. PET-MAD's energies favour large dipoles more than r²SCAN's do, so it probably exaggerates differences between layers. The slab's free faces can set its gap. The melt's height is fixed by an assumed volume for each oxide, which the added thickness mostly repeats.", "note": "This is one small glass. Its step scatters from glass to glass by 0.6 to 1.2 V, depending on the layer, so only the mean of many is a prediction. A state's shares are as the DFT code divides it among the atoms, and another division would give other shares.", "zero_of_the_shifts": "The blank only adds HfO₂ to HfO₂, which should shift nothing, yet its vacuum step lies 0.26 ± 0.05 V from that of the stack with no layer, for an unknown cause. So the zero of these shifts is unsure by about that much, and those from the blank were mostly more negative than the measured ones. This layer's mean shift is negative from the blank and positive from the stack with no layer, so the calculation doesn't show which way it moves a threshold.", "threshold_shift_of_all_cells_V": {"mean": -0.252, "standard_error": 0.067, "cells": 127, "mean_from_the_stack_with_no_layer": 0.016}, "r2SCAN": {"vacuum_step_hafnia_less_silica_eV": -2.204, "slab_gap_eV": 2.071, "highest_filled_state_shares": {"O": 0.94, "Si": 0.04, "Hf": 0.0, "Mg": 0.02, "W": 0.0}, "lowest_empty_state_shares": {"O": 0.38, "Si": 0.0, "Hf": 0.07, "Mg": 0.01, "W": 0.54}, "threshold_shift_V": 0.938, "largest_force_left_eV_per_angstrom": 0.307, "dopants": {"Mg": {"effective_coordination_number": 4.32, "oxygen_bond_angstrom": 2.018, "share_of_its_oxygens_on_Si": 0.56, "share_of_its_oxygens_on_Hf": 0.64}, "W": {"effective_coordination_number": 3.97, "oxygen_bond_angstrom": 1.797, "share_of_its_oxygens_on_Si": 0.12, "share_of_its_oxygens_on_Hf": 0.62}}, "Si_O_Si_bridges": 41, "oxygens_on_one_Si": 14, "O_O_bonds": 0}, "structure_from_the_learned_potentials": {"cell_angstrom": [10.5, 10.5, 29.0], "elements": "O O Si O O O O O O Si Si O Si Si Si O O O Si O O O Si O O O Si Si O O Si O O O Si O Si O O Si O O O O O Si O Si O Si Si O O Si Si Si O O O O O Si O O O O Si Si O O O O Hf O O Hf Hf O O Hf O O O Hf O O O O O O O O O Hf O O O Hf Hf O O Hf O Hf O O Hf O Hf O Hf O O O Hf O Hf Hf O O O O O Hf Hf O Hf Hf Hf Hf O O O O O O Hf O O O O Hf O O O Mg W Mg O O Mg O O Mg Mg O W O O O O Mg O O", "tags": "01111011100000101111101111100001011011100010001001100011011011101101010121122121111122211211222211222111122221212111122222112112111111221122222211111111111111111111", "positions_angstrom": [[4.499, 5.243, 8.183], [2.126, 2.755, 9.813], [7.521, 2.306, 13.45], [5.343, 5.596, 12.539], [3.829, 3.677, 11.686], [5.368, 9.921, 8.013], [6.993, 3.798, 13.027], [0.561, 0.592, 11.372], [7.837, 5.563, 11.326], [0.792, 3.009, 8.834], [7.914, 2.068, 6.56], [8.447, 5.785, 8.693], [2.76, 0.124, 5.819], [0.438, 2.083, 6.049], [7.778, 6.505, 9.98], [2.792, 8.955, 5.406], [1.868, 2.052, 16.284], [8.47, 7.862, 10.524], [3.785, 5.26, 11.983], [7.681, 9.966, 11.957], [7.738, 7.785, 13.213], [0.823, 3.657, 5.664], [6.561, 4.689, 11.786], [5.662, 0.936, 10.02], [10.017, 8.844, 12.452], [8.977, 2.081, 12.952], [2.671, 2.604, 11.314], [3.788, 9.513, 8.207], [1.086, 4.467, 8.115], [6.609, 2.054, 5.554], [2.963, 7.455, 6.237], [6.199, 6.797, 9.62], [4.731, 3.863, 5.929], [6.286, 1.413, 12.872], [5.061, 5.625, 9.624], [4.02, 1.155, 5.401], [3.293, 2.822, 16.1], [0.672, 4.431, 14.692], [3.509, 10.25, 14.653], [8.201, 5.135, 7.236], [9.337, 1.757, 5.806], [6.716, 5.608, 6.667], [1.005, 10.45, 14.002], [8.079, 3.522, 7.264], [2.84, 0.066, 7.438], [6.01, 0.874, 8.429], [5.866, 4.351, 10.337], [5.057, 2.26, 6.087], [9.622, 5.495, 6.466], [0.687, 9.976, 12.435], [4.414, 0.166, 10.796], [3.342, 8.028, 7.714], [1.396, 0.926, 5.359], [5.08, 5.308, 6.654], [1.895, 4.128, 13.754], [8.225, 2.316, 16.408], [7.493, 1.018, 7.75], [3.404, 1.188, 11.519], [3.169, 3.584, 14.659], [1.676, 6.366, 6.253], [3.793, 6.048, 10.566], [6.347, 10.319, 12.822], [10.046, 3.031, 9.804], [4.261, 6.503, 5.856], [3.588, 9.692, 9.805], [7.392, 2.03, 15.058], [0.707, 5.04, 6.603], [8.499, 8.566, 11.998], [0.707, 1.94, 7.631], [1.54, 3.034, 12.488], [5.08, 1.998, 7.7], [5.07, 9.765, 11.986], [9.048, 4.673, 22.102], [3.851, 0.151, 17.944], [9.479, 7.565, 19.807], [3.796, 2.086, 23.208], [7.296, 2.087, 23.21], [3.368, 3.882, 17.411], [5.545, 6.035, 23.582], [0.485, 0.518, 15.82], [2.129, 9.699, 19.885], [9.584, 8.826, 17.599], [6.245, 7.514, 19.347], [0.305, 7.547, 16.5], [0.292, 8.809, 21.826], [9.049, 3.231, 23.632], [3.796, 8.809, 21.823], [9.04, 2.228, 20.128], [9.819, 2.199, 16.227], [3.8, 6.087, 21.624], [6.536, 6.796, 15.457], [0.116, 5.684, 17.272], [7.29, 8.808, 21.824], [9.04, 9.921, 22.109], [7.294, 6.089, 21.624], [9.041, 0.787, 23.582], [1.224, 7.585, 18.545], [0.162, 5.836, 19.33], [5.544, 9.925, 22.112], [7.3, 3.558, 21.816], [2.045, 3.228, 23.625], [0.194, 9.202, 19.309], [5.707, 10.413, 19.968], [5.644, 7.24, 17.208], [8.95, 4.923, 19.962], [0.296, 6.089, 21.622], [5.548, 4.675, 22.101], [5.544, 0.79, 23.588], [0.293, 7.332, 23.212], [8.738, 10.045, 19.893], [3.794, 7.333, 23.212], [5.598, 2.36, 19.109], [9.04, 8.477, 23.636], [5.436, 4.731, 20.083], [7.931, 8.717, 15.23], [3.784, 6.974, 18.388], [7.898, 8.511, 18.768], [0.294, 2.086, 23.206], [2.044, 6.033, 23.578], [3.798, 3.557, 21.814], [2.044, 0.786, 23.579], [0.292, 0.838, 21.623], [6.888, 8.991, 17.041], [7.294, 1.267, 19.579], [7.29, 7.333, 23.213], [1.978, 5.062, 19.918], [7.109, 5.662, 19.461], [2.044, 9.92, 22.107], [2.966, 8.852, 18.043], [3.78, 5.12, 18.978], [9.23, 7.161, 15.414], [7.766, 3.831, 16.808], [0.224, 0.759, 18.572], [7.666, 1.356, 17.609], [3.802, 0.838, 21.625], [2.044, 8.476, 23.635], [4.057, 1.168, 19.568], [1.695, 7.774, 15.018], [7.291, 0.839, 21.626], [0.296, 3.558, 21.812], [5.541, 8.48, 23.641], [2.048, 4.672, 22.101], [9.044, 6.035, 23.58], [5.547, 3.233, 23.627], [4.133, 7.712, 13.658], [0.527, 3.785, 16.517], [2.803, 8.785, 13.984], [4.937, 10.5, 16.014], [4.71, 2.049, 16.192], [4.28, 8.548, 16.52], [5.806, 3.314, 17.276], [2.083, 9.024, 12.315], [5.661, 5.248, 17.765], [8.136, 5.662, 16.137], [5.947, 7.109, 13.638], [6.31, 9.72, 14.355], [0.343, 2.134, 19.675], [9.253, 10.118, 15.349], [2.18, 2.111, 19.955], [0.32, 3.536, 18.604], [7.906, 6.599, 17.836], [10.174, 2.275, 11.533], [1.413, 9.518, 16.916], [2.538, 5.467, 12.978]]}, "structure_after_r2SCAN": {"cell_angstrom": [10.5, 10.5, 29.0], "elements": "O O Si O O O O O O Si Si O Si Si Si O O O Si O O O Si O O O Si Si O O Si O O O Si O Si O O Si O O O O O Si O Si O Si Si O O Si Si Si O O O O O Si O O O O Si Si O O O O Hf O O Hf Hf O O Hf O O O Hf O O O O O O O O O Hf O O O Hf Hf O O Hf O Hf O O Hf O Hf O Hf O O O Hf O Hf Hf O O O O O Hf Hf O Hf Hf Hf Hf O O O O O O Hf O O O O Hf O O O Mg W Mg O O Mg O O Mg Mg O W O O O O Mg O O", "tags": "01111011100000101111101111100001011011100010001001100011011011101101010121122121111122211211222211222111122221212111122222112112111111221122222211111111111111111111", "positions_angstrom": [[4.499, 5.243, 8.183], [2.159, 2.648, 9.719], [7.758, 2.247, 13.454], [5.512, 5.22, 12.524], [3.908, 3.543, 11.483], [5.368, 9.921, 8.013], [7.413, 3.521, 12.526], [0.696, 0.459, 11.325], [7.834, 5.671, 11.273], [0.792, 3.009, 8.834], [7.914, 2.068, 6.56], [8.447, 5.785, 8.693], [2.76, 0.124, 5.819], [0.438, 2.083, 6.049], [7.781, 6.587, 9.915], [2.792, 8.955, 5.406], [1.932, 1.636, 16.012], [8.454, 7.957, 10.42], [3.943, 5.074, 11.938], [7.792, 9.966, 12.016], [7.837, 7.72, 13.13], [0.823, 3.657, 5.664], [6.728, 4.552, 11.573], [5.713, 0.925, 10.032], [10.123, 8.689, 12.305], [9.213, 1.782, 13.138], [2.715, 2.486, 11.204], [3.788, 9.513, 8.207], [1.086, 4.467, 8.115], [6.609, 2.054, 5.554], [2.963, 7.455, 6.237], [6.206, 6.856, 9.546], [4.731, 3.863, 5.929], [6.46, 1.3, 13.212], [5.13, 5.638, 9.577], [4.02, 1.155, 5.401], [3.329, 2.451, 15.881], [0.887, 4.301, 14.672], [3.584, 9.887, 14.535], [8.201, 5.135, 7.236], [9.337, 1.757, 5.806], [6.716, 5.608, 6.667], [1.072, 10.162, 13.923], [8.079, 3.522, 7.264], [2.84, 0.066, 7.438], [6.01, 0.874, 8.429], [5.997, 4.334, 10.143], [5.057, 2.26, 6.087], [9.622, 5.495, 6.466], [0.815, 9.787, 12.334], [4.5, 0.108, 10.811], [3.342, 8.028, 7.714], [1.396, 0.926, 5.359], [5.08, 5.308, 6.654], [2.039, 3.942, 13.656], [8.374, 2.213, 16.449], [7.493, 1.018, 7.75], [3.446, 1.092, 11.518], [3.295, 3.238, 14.457], [1.676, 6.366, 6.253], [3.946, 6.012, 10.627], [6.47, 10.219, 12.927], [10.092, 3.001, 9.864], [4.261, 6.503, 5.856], [3.659, 9.64, 9.822], [7.598, 2.673, 15.06], [0.707, 5.04, 6.603], [8.576, 8.546, 11.938], [0.707, 1.94, 7.631], [1.601, 2.93, 12.385], [5.08, 1.998, 7.7], [5.188, 9.776, 12.031], [9.12, 4.134, 21.791], [3.926, -0.408, 17.634], [9.602, 7.117, 19.493], [3.868, 1.547, 22.896], [7.368, 1.548, 22.898], [3.148, 3.542, 17.148], [5.617, 5.496, 23.271], [0.471, 0.199, 15.692], [2.161, 9.197, 19.534], [9.483, 8.239, 17.203], [6.292, 6.794, 19.125], [0.38, 6.977, 16.139], [0.364, 8.27, 21.515], [9.121, 2.692, 23.32], [3.868, 8.27, 21.512], [9.063, 1.697, 19.822], [9.917, 1.995, 16.171], [3.872, 5.548, 21.312], [6.676, 6.383, 15.245], [-0.051, 5.196, 17.029], [7.362, 8.268, 21.513], [9.113, 9.382, 21.798], [7.366, 5.55, 21.312], [9.114, 0.248, 23.27], [1.28, 7.048, 18.163], [0.244, 5.389, 19.082], [5.616, 9.386, 21.801], [7.372, 3.02, 21.504], [2.117, 2.689, 23.314], [0.217, 8.753, 18.787], [5.784, 9.823, 19.668], [5.69, 6.726, 16.949], [9.062, 4.442, 19.707], [0.368, 5.55, 21.311], [5.621, 4.136, 21.789], [5.617, 0.251, 23.277], [0.365, 6.793, 22.901], [8.807, 9.557, 19.546], [3.866, 6.794, 22.901], [5.61, 1.785, 18.872], [9.112, 7.938, 23.325], [5.517, 4.166, 19.756], [8.062, 8.386, 15.246], [3.862, 6.547, 18.208], [7.864, 7.911, 18.655], [0.366, 1.546, 22.895], [2.116, 5.494, 23.267], [3.87, 3.018, 21.502], [2.116, 0.247, 23.268], [0.364, 0.299, 21.311], [6.844, 8.563, 16.986], [7.332, 0.682, 19.263], [7.363, 6.794, 22.902], [2.054, 4.583, 19.655], [7.227, 4.916, 18.989], [2.116, 9.381, 21.796], [2.997, 8.316, 17.701], [3.854, 4.68, 18.73], [9.31, 6.755, 15.061], [7.911, 3.542, 17.306], [0.247, 0.359, 18.218], [7.603, 1.034, 17.252], [3.874, 0.299, 21.314], [2.116, 7.937, 23.324], [4.072, 0.598, 19.27], [1.876, 7.367, 14.813], [7.364, 0.3, 21.314], [0.368, 3.019, 21.5], [5.613, 7.941, 23.33], [2.12, 4.133, 21.789], [9.117, 5.496, 23.269], [5.619, 2.694, 23.316], [4.35, 7.457, 13.346], [0.802, 3.429, 16.415], [2.971, 8.425, 13.796], [5.023, 10.054, 15.884], [4.709, 1.646, 16.053], [4.306, 7.989, 16.189], [5.92, 2.754, 17.049], [2.185, 8.794, 12.191], [5.569, 4.699, 17.368], [8.33, 5.218, 15.912], [6.16, 6.83, 13.452], [6.419, 9.484, 14.405], [0.386, 1.653, 19.44], [9.21, 9.93, 15.21], [2.238, 1.556, 19.666], [0.414, 3.09, 18.446], [7.888, 6.156, 17.538], [10.242, 2.1, 11.546], [1.301, 9.05, 16.743], [2.724, 5.28, 12.96]]}, "run_times": ["melt and quench of 2 cells with the learned potential PET-MAD, 64 runs (164 atoms): 1,999 to 5,488 s each on 4 vCPUs (AMD EPYC, Intel Xeon).", "r²SCAN relaxation, 128 runs (164 atoms): 104 to 896 s each on 16 vCPUs (AMD EPYC, Intel Xeon).", "HSE06 single point, 4 runs (164 atoms): 408 to 715 s each on 16 vCPUs (AMD EPYC, Intel Xeon)."]}